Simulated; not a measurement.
{"formula": "Pd4B", "space_group": "C2/c", "property": "orbital make-up of the electronic states", "method": {"name": "r²SCAN, with Löwdin's projections of the states", "program": "our DFT code", "known_error": "In our tests on 61 crystals, our DFT code and VASP agreed within 0.05 eV on a centre and 1 point on a share nine times in ten, but another choice of orbitals often changes a share by 10 to 60% of itself, and typically moves a centre by 0.1 eV, or by 0.3 for an early metal's d and 0.7 for a metal's p."}, "notes": ["Our DFT code projects the states on free atoms' orbitals, made orthogonal by Löwdin's method, and our own script averages over energy, so counts and shares are approximate.", "A shell's centre is the mean energy of the middle 80% of its filled states, over all its element's atoms, and its marks are the means around their 10% and 90% points. Its count includes its share of the bonds, so a formally empty shell has one too.", "Energies are from the Fermi level, and states are counted down to −12 eV, or −17 for B 2p. A shell may have gaps between its marks, so its centre is a mean and needn't be a level. Weight in a distant band can pull a mark far out, and the centre too.", "Densities of states are of both spins, and are converged to about 5%, except beside narrow peaks and in dips. Those at the Fermi level are averaged over about 0.1 eV, so beside a steep edge they take in its tail.", "The rest of the states lies in shells that aren't named, such as most elements' outer s, or in no orbital, as between the atoms. Most metals' empty p shells aren't projected on, so their neighbours' counts and shares take in part of that weight."], "structure": {"cell": {"a": 5.748, "b": 11.534, "c": 4.955, "beta": 124.11}, "sites": [["Pd", "8f", 0.2435, 0.0579, 0.2509], ["Pd", "8f", 0.2463, 0.186, 0.7422], ["B", "4e", 0, 0.6786, 0.25]], "relaxed_in": "r²SCAN", "starting_structure": "a calculated one from the Alexandria database"}, "values": {"filled_shells": {"Pd 4d": {"electrons_per_atom": 9.3, "centre_eV": -2.93, "lower_mark_eV": -5.3, "upper_mark_eV": -1.0}, "B 2p": {"electrons_per_atom": 2.2, "centre_eV": -5.18, "lower_mark_eV": -6.3, "upper_mark_eV": -2.1}}, "states_at_the_fermi_level_per_eV_per_atom": 0.28, "mean_states_per_eV_per_atom_in_ranges_from_the_fermi_level": {"−1.5 to 0 eV": 1.1, "−0.3 to 0 eV": 0.28, "0 to 0.3 eV": 0.3, "0 to 1.5 eV": 0.29}, "shares_at_the_fermi_level_percent": {"Pd 4d": 61, "B 2p": 10, "the rest": 29}, "states_at_the_fermi_level_per_eV_per_atom_of_its_element": {"Pd 4d": 0.21, "B 2p": 0.14}}, "ground_state": {"method": "r²SCAN", "program": "our DFT code", "energy_above_hull_meV_per_atom": 0, "magnetic_order": "none"}, "notes_on_the_results": {"notes": ["Within 1.5 eV of the Fermi level the density of states, per eV and atom and averaged over about 0.1 eV, is highest (1.85) at −0.95 eV. Within 1.5 eV of the Fermi level it is lowest (0.23) at +1.15 eV."]}, "run_times": {"this_property": ["Our DFT code, r²SCAN single point with density of states (10 atoms, 8×8×8 k-mesh, 15×15×15 k-mesh for the density of states): 50 s on 16 vCPUs (AMD EPYC)."]}}